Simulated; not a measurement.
{"formula": "La3ZnGaSe7", "space_group": "P6_3", "property": "point defect", "of": {"defect": "Ni on Zn's site"}, "method": {"name": "HSE06 supercell at one k-point, with the atoms held where r²SCAN+rVV10 left them after a search in PBEsol, and corrected for its size", "program": "VASP 6.6.1, with our DFT code for the band gap and the permittivities, and pydefect 0.10.1 for the correction", "known_error": "Twelve levels of V to Ni in five semiconductors, none an oxide or halide, lay 0.2 eV too near the valence band on average and up to 0.75."}, "notes": ["Charges from +2 to −4 were calculated, in a supercell of 48 atoms whose images lie 10.6 Å apart. There, at one mean-value k-point, away from Γ, VASP relaxed 32 defect structures with PBEsol, and then, with r²SCAN+rVV10, the best at each charge that the defect held. A relaxation stops, often at its first step in the second functional, once it is predicted to gain under 4 meV more in the first or 8 meV in the second, and that gain is counted. One that runs out of steps may have up to 50 meV left. The size correction (after Kumagai and Oba) uses a static permittivity of 15.5 to 16.6 by axis.", "VASP then ran HSE06 on five of the defect's structures and on the perfect cell, with the atoms held. Those are the states that were stable in r²SCAN or might become so, with any other spin that lay lowest in PBEsol but that neither of the two could hold, and the hybrid hasn't tested any other charge. The valence-band top is the perfect cell's highest level, moved by r²SCAN's step from its k-point to the true top, and the gap of 2.5 eV is HSE06's by our DFT code.", "An electron that might trap itself beside it wasn't sought. Only the nearest neighbours are listed, so longer bonds may be left out.", "The remaining notes are on the crystal's structure and ground state.", "The gap in r²SCAN+rVV10 is typically 20 to 30% too narrow, by our tests."], "caution": "Some of these results are doubtful; see the notes after them.", "structure": {"cell": {"a": 10.616, "c": 6.366}, "sites": [["La", "6c", 0.1458, 0.3744, 0], ["Zn", "2a", 0, 0, 0.4359], ["Ga", "2b", "1/3", "2/3", 0.5872], ["Se", "2b", "1/3", "2/3", 0.2146], ["Se", "6c", 0.0934, 0.5736, 0.7328], ["Se", "6c", 0.1007, 0.2547, 0.4677]], "relaxed_in": "r²SCAN+rVV10", "starting_structure": "a guess, made by putting other elements into another crystal's structure, and relaxing or resizing it with learned potentials"}, "values": {"host_band_gap_eV": 2.45, "stable_charges": [0, -1, -2], "transition_levels": [{"charges": "0/-1", "above_valence_band_eV": 0.6, "below_conduction_band_eV": 1.85}, {"charges": "-1/-2", "above_valence_band_eV": 1.98, "below_conduction_band_eV": 0.47}]}, "ground_state": {"method": "r²SCAN+rVV10", "program": "our DFT code", "energy_above_hull_meV_per_atom": 0, "magnetic_order": "none"}, "notes_on_the_results": {"notes": ["As the Fermi level rises through the gap, the defect's charge goes from 0 to −1, then −2. (0/−1) lies 0.60 eV above the valence-band top and 1.85 eV below the conduction-band bottom. (−1/−2) lies 1.98 eV above the valence-band top and 0.47 eV below the conduction-band bottom. No positive state was found to be stable in the gap.", "Counting from the valence-band top, the study from r²SCAN+rVV10's energies, in the same gap, has (0/−1) at 0.58 eV; (−1/−2) at 1.48 eV.", "At a charge of 0, with two unpaired electrons and 80% of the atoms' spin on one Ni, it has 3 Se at 2.34 Å, where Zn had 3 Se at 2.37 Å. At a charge of −1, with one unpaired electron and 91% of the atoms' spin on one Ni, it has 3 Se at 2.30 to 2.34 Å and 1 Zn at 2.55 Å, where Zn had 3 Se at 2.37 Å. At a charge of −2, it has 3 Se at 2.32 Å and 2 Zn at 2.45 to 2.74 Å, where Zn had 3 Se at 2.37 Å.", "Where Ni has a partly filled d or f shell, its levels are less sure, since its structures and spins come from semilocal functionals, and a hybrid too can misplace such a shell. Much of the conduction-band bottom lies on La, whose 4f levels r²SCAN+rVV10 misplaces, so the defect's levels are less sure than usual.", "HSE06 often makes so wide a gap too narrow, by a few tenths of an eV or, in the widest, by over 2 eV, so levels may lie further from one edge or both than is given, and one just inside the true gap may be missed."]}, "run_times": {"this_property": ["Our DFT code, r²SCAN single point (24 atoms, 36 k-points): 31 s on 4 vCPUs (AMD EPYC).", "Our DFT code, r²SCAN single point (24 atoms, 96 k-points): 16 s on 16 vCPUs (AMD EPYC).", "Our DFT code, r²SCAN single point with band energies, 2 runs (24 atoms, 36 k-points): 29 s (bands at 37 k-points) and 53 s (bands at 55 k-points) on 16 vCPUs (AMD EPYC).", "Our DFT code, r²SCAN single point with band energies, 2 runs (24 atoms): 40 s (36 k-points, bands at 6 k-points) and 63 s (45 k-points, bands at 4 k-points) on 4 vCPUs.", "Our DFT code, HSE06 single point with band energies (24 atoms, 36 k-points, bands at 3 k-points): 8.3 min on 32 vCPUs (Intel Xeon).", "Our DFT code, r²SCAN DFPT Γ-point phonons, permittivity and Born charges with their ground state (24 atoms, 45 k-points, further k-points of its own for the field's response): 7.8 min on 16 vCPUs (Intel Xeon).", "pydefect, finite-size charge corrections, 36 runs: 2 to 3 s each on 4 vCPUs, summing to 82 s.", "Its runs, timed or not, include those on the perfect crystal, and the semilocal search for the defect's structures."]}}